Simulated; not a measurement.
{"material": "amorphous Sb₄₀S₃₆Te₂₄", "nominal_atomic_percent": {"S": 36.0, "Sb": 40.0, "Te": 24.0}, "how_its_cells_were_made": "A learned potential (a NEP) cooled 6 melts of about 100 atoms (starting temperature 1200 K) at 0.7 to 2.1 K/ps, under 0.3 GPa, and another, PET-MAD, annealed them. VASP, in r²SCAN+rVV10 without spin, then relaxed each glass's atoms and volume at 0 K. The melts were cooled under a load, which was chosen to bring six trial glasses near their measured densities. So fast a quench leaves more disorder than a real glass has, and the composition may really crystallise or unmix.", "cells": 6, "density": {"method": "The volume that VASP's r²SCAN+rVV10 gave after the learned potential's quench.", "known_error": "It was about 4% under the measured density in 32 chalcogenide glasses and films.", "g_per_cm3": 4.88}, "thermal_conductivity": {"method": "Calculated by the harmonic theory of Allen and Feldman, in r²SCAN+rVV10 without spin, by our plane-wave PAW DFT code. That relaxed each cell's atoms again at its volume, to 0.003 eV/Å, and found its force constants by perturbation theory, at 300 eV and Γ. They were interpolated to 4×4×4 wavevectors, with the long-ranged forces of the Born charges. Those forces are left out in cell 1, and the levels there are smeared by 0.05 eV. A mode's diffusivity sums its couplings to the others by the heat flux, and we gave that sum's delta function a Gaussian's standard deviation of 0.37 to 0.38 meV, which is four spacings of the lower half of the modes. The modes have Bose–Einstein statistics, and the structure is frozen at every temperature. Anharmonicity, the long free paths of sound waves, any electrons' heat and a film's interfaces are left out.", "known_error": "It usually reads low, and it failed its check on changes. For about 35 chalcogenide glasses and films at room temperature, it gave a median of about 0.75 of the measured value, and 0.6 to 1.15 for eight in ten. Most bulk selenides read about 0.7, as did Ge₂Sb₂Te₅, the best-measured film, while one laboratory's films and two Te-rich glasses mostly read high. It followed the changes among bulk Ge–Ga–Se glasses, but among like tellurides it did worse than assuming none. Other temperatures are unchecked, and many such glasses soften or crystallise below 600 K.", "numerical_tests": "In tests on about ten chalcogenide cells, another k-point moved the value at 300 K by up to 4%, and the recommended 500 eV by about 1% at most. Leaving out the Born charges' forces lowered it by 2 to 6%. VASP's force constants, with our own sum, gave 7% more in one cell. Twice the atoms moved GeSe₂'s by −1 ± 3%.", "cautions": ["Some of these results are doubtful; see the notes after them."], "at_300_k_w_per_m_k": 0.178, "its_standard_error_over_the_cells": 0.005, "by_cell_at_300_k_w_per_m_k": {"1": 0.198, "2": 0.165, "3": 0.171, "4": 0.176, "5": 0.185, "6": 0.176}, "thermal_diffusivity_at_300_k_mm2_per_s": 0.14, "by_temperature_w_per_m_k": {"100 K": 0.156, "150 K": 0.168, "200 K": 0.174, "250 K": 0.177, "300 K": 0.178, "400 K": 0.18, "500 K": 0.181, "600 K": 0.182}, "notes_on_the_results": {"cautions": ["In cells 4 and 6, some interpolated modes away from Γ are imaginary, and are left out.", "Cell 1: Its response to a field was very uneven, or off by over 10% by the program's estimate, so it was run again without the field."]}}, "minimum_thermal_conductivity": {"method": "Cahill and Pohl's formula, for comparison, with the speeds of sound from Voigt's averages of VASP's r²SCAN+rVV10 elastic constants. For those a learned potential proposed how the ions follow a strain.", "known_error": "It reads high. For about 35 chalcogenides, the value at 300 K was a median 1.3 times the measured one, and 1.1 to 2.1 for eight in ten. Such cells' Young's moduli average about 14% under the measured ones, so the speeds are probably a little low.", "longitudinal_and_transverse_speeds_km_per_s": [2.34, 1.22], "at_300_k_w_per_m_k": 0.27, "at_high_temperature_w_per_m_k": 0.27}, "thermodynamics": {"method": "Our harmonic sums over the same r²SCAN+rVV10 modes of our DFT code, at constant volume.", "known_error": "They weren't checked against measurements. They leave out anharmonicity, expansion, the glass transition and the configurational entropy.", "heat_capacity_j_per_g_k": {"100 K": 0.197, "150 K": 0.23, "200 K": 0.247, "250 K": 0.256, "300 K": 0.261, "400 K": 0.267, "500 K": 0.269, "600 K": 0.271}, "vibrational_entropy_at_300_k_j_per_k_and_mole_of_atoms": 42.7, "zero_point_energy_mev_per_atom": 25.5}, "vibrations": {"method": "Our sums over the same harmonic r²SCAN+rVV10 modes and Allen–Feldman diffusivities of our DFT code, with the cells pooled. A participation ratio is 1 where all atoms share a mode's energy equally.", "known_error": "They weren't checked against measurements. In four cells of various glasses, VASP's wavenumbers agreed within about 5 cm⁻¹ (root mean square). So small a cell describes the lowest band poorly, and overstates a localised mode's participation ratio.", "columns": ["per cent of the modes", "their mean diffusivity in mm²/s", "per cent of the conductivity at 300 K", "their mean participation ratio at Γ", "per cent of the infrared intensity at Γ, by the Born charges of cells 2, 3, 4, 5 and 6"], "by_wavenumber_per_cm": {"0 to 20": [2.5, 0.538, 10.1, 0.36, 0.2], "20 to 40": [9.4, 0.312, 22.0, 0.41, 1.6], "40 to 60": [12.5, 0.214, 20.0, 0.41, 2.9], "60 to 80": [11.3, 0.157, 13.3, 0.39, 4.9], "80 to 100": [8.9, 0.124, 8.2, 0.34, 5.7], "100 to 120": [7.6, 0.098, 5.5, 0.3, 5.3], "120 to 140": [7.6, 0.087, 4.8, 0.27, 8.9], "140 to 160": [8.6, 0.08, 4.9, 0.25, 8.5], "160 to 180": [6.6, 0.058, 2.7, 0.19, 4.9], "180 to 200": [1.5, 0.031, 0.3, 0.07, 2.5], "200 to 220": [1.1, 0.025, 0.2, 0.04, 2.9], "220 to 240": [1.6, 0.037, 0.4, 0.05, 5.2], "240 to 260": [3.1, 0.057, 1.2, 0.08, 12.8], "260 to 280": [4.5, 0.069, 2.0, 0.12, 13.6], "280 to 300": [5.1, 0.071, 2.3, 0.14, 9.9], "300 to 320": [4.8, 0.056, 1.7, 0.11, 6.1], "320 to 340": [2.7, 0.022, 0.4, 0.07, 3.1], "340 to 360": [0.6, 0.013, 0.0, 0.04, 0.9]}}, "dielectric_response": {"method": "Perturbation theory in r²SCAN+rVV10 by our DFT code, on one shifted k-point, with the ions' part from the harmonic modes at Γ. One soft mode can dominate that part in a cell, so these are medians over cells 2, 3, 4, 5 and 6.", "known_error": "These weren't checked against measurements, and defect levels in a quenched cell's gap can inflate them. In 99 chalcogenide cells the electronic constant was a median 6% above that of a method in VASP, and the static one 9%. In cells 2, 3, 4, 5 and 6, the program warned that the k-points may be too few for this response.", "electronic_dielectric_constant": 11.9, "static_dielectric_constant": 32.6, "mean_born_charges_e": {"S": -2.47, "Sb": 3.36, "Te": -2.02}}, "notes_on_the_results": {"remarks": ["1 of the 6 melts showed Bragg peaks at first, and ended amorphous only when cooled again, faster."]}, "run_times": ["r²SCAN+rVV10 relaxation, perturbation theory with a field and Allen–Feldman sums in our DFT code, 6 runs (100 atoms): 744 to 1,011 s each on 16 vCPUs (AMD EPYC, Intel Xeon).", "r²SCAN+rVV10 relaxation, perturbation theory and Allen–Feldman sums in our DFT code (100 atoms): 800 s on 16 vCPUs (AMD EPYC)."]}